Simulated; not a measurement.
{"formula": "Cu2CdGeS4", "space_group": "Pmn2_1", "property": "refractive index and optical absorption", "method": {"name": "r²SCAN by independent particles, moved to HSE06's gap, without excitons, local fields, phonons or spin–orbit coupling", "program": "dft", "known_error": "In our tests on 54 crystals with direct gaps over 1.2 eV, it missed the refractive index measured below the gap by 3% on average, while Abbe numbers were about a quarter too high, and absorption near the edge was often only half the measured."}, "notes": ["The onsets share the error of HSE06's gap. In our tests on 80 compounds of Cu or Ag, HSE06 missed the measured gap by 0.35 eV on average, and was usually too narrow.", "The remaining notes are on the crystal's structure and ground state.", "r²SCAN puts Cu's and Ag's filled d levels too high, so such a compound's gap is typically 0.6 to 1.1 eV too narrow, and can close."], "caution": "Some of these results are doubtful; see the notes after them.", "values": {"refractive_index_at_long_wavelengths": 2.64, "electronic_permittivity": 6.95, "refractive_index_at_589_nm": 2.9, "refractive_index_at_589_nm_by_polarisation": {"along a": 2.77, "along b": 2.96, "along c": 2.98}, "birefringence_at_long_wavelengths": 0.096, "birefringence_at_589_nm": 0.209, "abbe_number": null, "onset_of_direct_absorption_at_1_per_μm_eV": 1.77, "onset_above_band_gap_eV": 0.09, "onset_of_direct_absorption_at_10_per_μm_eV": 2.77, "direct_absorption_at_589_nm_per_μm": 4.4, "efficiency_of_an_ideal_solar_cell_0.5_μm_thick_by_direct_absorption_percent": 26.5}, "structure": {"cell": {"a": 7.698, "b": 6.536, "c": 6.294}, "sites": [["Cu", "4b", 0.2492, 0.172, 0], ["Cd", "2a", 0, 0.3423, 0.4983], ["Ge", "2a", 0, 0.6776, 0.9958], ["S", "2a", 0, 0.3451, 0.9027], ["S", "2a", 0, 0.7047, 0.3523], ["S", "4b", 0.2304, 0.8449, 0.8629]], "relaxed_in": "r²SCAN", "starting_structure": "a measured one from the Crystallography Open Database"}, "ground_state": {"method": "r²SCAN", "program": "dft", "energy_above_hull_meV_per_atom": 0, "magnetic_order": "none"}, "notes_on_the_results": {"notes": ["Every transition is moved up by 0.87 eV, which makes the least direct gap 1.68 eV, as in HSE06. That is also its band gap.", "The transition across r²SCAN's least direct gap, at Γ, is weak: its Kane energy 2|p|²/m is 0.99 eV, as a mean over polarisations (3.0 along a, 0.00 along b and 0.00 along c). The first transition at that point whose mean Kane energy is 1 eV or more lies 0.11 eV higher.", "Some polarisation reaches 1 per μm at 1.70 eV, and at 1.82 eV all of them do, a spread of 0.12 eV. By axis, it is first reached at 1.70 eV along a, 1.77 eV along b and 1.82 eV along c.", "Up to 9 eV, the mean ε₂, smoothed, has peaks of 7.3 at 5.6 eV, 8.2 at 6.7 eV and 7.4 at 8.1 eV.", "Light of 589 nm lies above the direct gap, so the index there is the real part of a complex one, which we haven't tested and which can change fast with the wavelength. The mean index rises by 0.0289 from 656 to 486 nm, for an Abbe number of 65.8, which doesn't count, since the crystal absorbs at or near those wavelengths.", "Sunlight (AM1.5G) offers 23.2 mA/cm² above the band gap of 1.68 eV, of which a film 500 nm thick on a mirror, with no reflection at its front, absorbs 20.9. With only the radiative loss of a perfect absorber with that gap, a film's efficiency would be 26.5%. That is as uncertain as the absorption near the edge.", "The shift exceeds the gap that it corrects, so the strength of the absorption near the edge is uncertain."]}, "run_times": {"this_property": ["HSE06 single point (16 atoms, 54 k-points): 3.1 min on 16 vCPUs (AMD EPYC).", "r²SCAN single point with independent-particle optics, 2 runs (16 atoms, 96 k-points): 72 s (1 k-point for the optics, 23 empty bands) and 17 min (62 empty bands) on 4 vCPUs.", "Together these used 2.0 vCPU-hours."]}}